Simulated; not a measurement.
{"formula": "MnOF", "space_group": "P4_12_12", "property": "lattice thermal conductivity", "of": {"temperature_K": 300}, "method": {"name": "the phonons' Boltzmann equation with three-phonon, four-phonon and isotope scattering but none by spins, and wave-like tunnelling between branches, on forces from r²SCAN+U", "program": "The DFT code, phono3py 4.13 and FourPhonon 1.3, with our own scripts for the force constants", "known_error": "In our test of r²SCAN near 300 K on 44 crystals that are bonded in three dimensions, it lay typically 13% above single crystals' measured values and 50% above polycrystals', and one in ten was off by a factor of 2. None of those was a metal or a magnet, or held hydrogen."}, "notes": ["The conductivity is a mean over directions, for the perfect lattice as it is at 0 K, whether or not that survives to this temperature.", "The forces are those of the ferromagnetic state that was calculated, at 0 K. Heat that the spins carry is left out, and so is their scattering of phonons. That scattering would lower the lattice's part, above all where the spins are disordered. In our test at 300 K, MnF₂, MnO and MnTe, and NiO and Fe₂O₃ with a U, came out at 0.7 to 1.4 times their measured conductivities, but Cr₂O₃ at 3.4 times.", "The strongest bonds set the cubic forces' share, which says little of a loosely held atom.", "The carriers' medians are weighted by the heat that each mode carries, and that of the free path needn't be the product of the other two. These medians follow whichever modes still carry the heat, so more scattering can raise them.", "Branches are counted from the lowest at each wavevector.", "The phonons' mesh has 847 wavevectors, and a listed mode's share of the heat is that of all its equivalent wavevectors together. The modes nearest Γ also stand for the longer waves that the mesh misses, so their shares, and those of the lowest frequencies, depend on the mesh.", "Tunnelling between branches is in the conductivity, and is left out of the shares of the heat and of the medians.", "The crystal is taken as perfectly ordered, and any mixing of its elements on one kind of site, as in a solid solution, would usually lower the conductivity, and greatly if their masses differ widely.", "The heat capacity and the diffusivity too are the vibrations' alone.", "Wavevectors q are in the reciprocal axes of the conventional cell.", "The remaining notes are on the crystal's structure and ground state.", "In our tests on oxides, the gap in r²SCAN with a U missed measured ones by 0.5 eV on average, and was about as often too wide as too narrow.", "r²SCAN+U can choose the wrong magnetic order, or give one to a crystal that really has none."], "caution": "Some of these results are doubtful; see the notes after them.", "structure": {"cell": {"a": 4.566, "c": 6.199}, "sites": [["Mn", "4a", 0.029, 0.029, 0], ["O", "4a", 0.324, 0.324, 0], ["F", "4a", 0.727, 0.727, 0]], "relaxed_in": "r²SCAN+U (U = 1.7 eV on Mn)", "starting_structure": "a calculated one from the Alexandria database"}, "values": {"conductivity_W_per_m_K": 12, "conductivity_by_axis_W_per_m_K": {"a": 10, "b": 10, "c": 15}, "isotopically_pure_conductivity_W_per_m_K": 12, "conductivity_in_100_nm_grains_W_per_m_K": 8.6, "conductivity_by_axis_within_one_100_nm_grain_W_per_m_K": {"a": 7.6, "b": 7.6, "c": 11}, "frequency_below_which_heat_is_carried_in_100_nm_grains_cm-1": {"50%": 117, "90%": 253}, "percent_of_heat_by_the_lowest_three_branches_in_100_nm_grains": 50, "lattice_thermal_diffusivity_mm2_per_s": 3.9, "isochoric_heat_capacity_MJ_per_m3_K": 3.05, "heat_carriers": {"median_free_path_nm": 26, "median_speed_km_per_s": 3.6, "median_lifetime_ps": 6.0, "percent_of_heat_capacity_that_carries_half_the_heat": 1.8}, "frequency_below_which_heat_is_carried_cm-1": {"50%": 100, "90%": 227}, "percent_of_heat_by_frequency_cm-1": {"0 to 50": 20, "50 to 100": 30, "100 to 150": 26, "150 to 200": 11, "200 to 250": 5, "250 to 300": 4, "over 300": 4}, "percent_of_heat_by_branch": {"1": 33, "2": 16, "3": 8, "4": 17, "5": 3, "6": 4, "7 to 36": 19}, "modes_that_carry_the_most_heat": [{"branch": 1, "at": "q = (1/11, 0, 1/7)", "equivalent_wavevectors": 8, "frequency_cm-1": 33, "speed_km_per_s": 3.4, "lifetime_ps": 57, "percent_of_heat": 2.9}, {"branch": 4, "at": "q = (1/11, 0, 1/7)", "equivalent_wavevectors": 8, "frequency_cm-1": 78, "speed_km_per_s": 7.4, "lifetime_ps": 12, "percent_of_heat": 2.8}, {"branch": 1, "at": "q = (1/11, 0, 0)", "equivalent_wavevectors": 4, "frequency_cm-1": 28, "speed_km_per_s": 4.2, "lifetime_ps": 64, "percent_of_heat": 2.5}, {"branch": 3, "at": "q = (1/11, 0, 0)", "equivalent_wavevectors": 4, "frequency_cm-1": 43, "speed_km_per_s": 6.2, "lifetime_ps": 21, "percent_of_heat": 1.8}, {"branch": 1, "at": "q = (2/11, 1/11, 0)", "equivalent_wavevectors": 8, "frequency_cm-1": 50, "speed_km_per_s": 5.8, "lifetime_ps": 16, "percent_of_heat": 1.8}, {"branch": 4, "at": "q = (1/11, 1/11, 1/7)", "equivalent_wavevectors": 8, "frequency_cm-1": 96, "speed_km_per_s": 7.4, "lifetime_ps": 8.3, "percent_of_heat": 1.7}, {"branch": 1, "at": "q = (1/11, 1/11, 1/7)", "equivalent_wavevectors": 8, "frequency_cm-1": 39, "speed_km_per_s": 3.8, "lifetime_ps": 30, "percent_of_heat": 1.7}, {"branch": 2, "at": "q = (1/11, 0, 1/7)", "equivalent_wavevectors": 8, "frequency_cm-1": 48, "speed_km_per_s": 4.7, "lifetime_ps": 18, "percent_of_heat": 1.7}], "heat_capacity_weighted_anharmonic_linewidth_percent_of_frequency": 1.6, "cubic_forces_at_classical_thermal_displacements_percent_of_harmonic": 15, "four_phonon_percent_of_heat_carrying_phonons_scattering": 10, "tunnelling_percent_of_conductivity": 4}, "ground_state": {"method": "r²SCAN+U", "program": "dft", "energy_above_hull_meV_per_atom": 17, "magnetic_order": "ferromagnetic"}, "notes_on_the_results": {"notes": ["The force constants were fitted to the forces in 118 randomly displaced supercells, without the long-range forces of Born charges, which couldn't be calculated.", "The conductivity would be 12% higher without four-phonon scattering, and 1% lower in the relaxation-time approximation.", "Our own correction for the longest sound waves, which phono3py's mesh samples poorly, gives 9% of the conductivity.", "The grains' walls are taken to scatter every phonon. The conductivity in grains includes 0.47 W/(m K) of tunnelling, which was calculated again with the walls' scattering added to the modes' widths. The values by axis within one grain include tunnelling.", "Tunnelling isn't calculated again for the mean values without four-phonon scattering and with one isotope of each element, but is held at 0.46 W/(m K).", "By the fitted force constants, the lowest optical mode at Γ is 52 cm⁻¹, moving the atoms mostly perpendicular to c, with 69% of its kinetic energy on F and 29% on O; and the lowest mode of the waves that double the cell, at M, is 101 cm⁻¹, moving the atoms mostly perpendicular to c, with 72% of its kinetic energy on Mn, 16% on O and 11% on F. A mode can be low because its atoms are heavy, so these shares needn't show which atom is held most loosely.", "A separate calculation of its harmonic spectrum, by frozen waves, found no imaginary mode at its own wavevectors.", "The remaining notes are on the crystal's structure and ground state.", "The gap depends on the magnetic order: on the k-points of the final runs in r²SCAN+U, an order with opposed spins at +11.0 meV per Mn has a gap about 0.5 eV wider than the given order's."]}, "run_times": {"this_property": ["Drawing of randomly displaced supercells: 2 s on 4 vCPUs (AMD EPYC).", "r²SCAN+U single point, 122 runs (spin-polarised): from 14 s (36 atoms, 16 k-points) to 60 s (60 atoms, 3×3×3 k-mesh) on 16 vCPUs, summing to 55 min.", "PBEsol+U single point, 6 runs (12 atoms, spin-polarised): from 6 s (36 k-points, light settings) to 21 s (288 k-points) on 4 vCPUs (AMD EPYC), summing to 69 s.", "PBEsol+U search for the lowest filling of the orbitals, 2 runs (12 atoms, 32 k-points, spin-polarised, light settings): 6 to 7 s each on 4 vCPUs (AMD EPYC).", "PBEsol+U relaxation (12 atoms, 150 k-points, spin-polarised, 5 steps): 22 s on 4 vCPUs (AMD EPYC).", "PBEsol+U single point with band energies (12 atoms, 294 k-points, bands at 101 k-points, spin-polarised): 16 s on 16 vCPUs (AMD EPYC).", "PBEsol+U single point with band energies (12 atoms, 294 k-points, bands at 3 k-points, spin-polarised): 14 s on 4 vCPUs (AMD EPYC).", "phono3py and FourPhonon, phonon Boltzmann transport with three-phonon scattering and randomly sampled four-phonon processes, after a fit of force constants to given forces (12 atoms, 847 three-phonon q-points): 5.2 min on 16 vCPUs (AMD EPYC).", "Together these used 16 vCPU-hours."]}}